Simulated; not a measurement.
{"formula": "Na2CeCu2Te4", "space_group": "C2/m", "property": "magnetic ground state among collinear orders", "method": {"name": "r²SCAN+rVV10", "program": "dft", "known_error": "On compounds of Ce, Yb and the actinides in our tests, it told rightly whether a magnet has a net moment or is an antiferromagnet in 29 of 41, and gave moments to 30 of 43 that have no magnetic order. Its competing phases and elements may have used any of our builds. Put on one zero, their energies agreed within 0.13 meV per atom in nine of ten, but about one magnetic run in fifty ended in another state."}, "notes": ["The moments are spins alone, and a site's is that within a sphere whose radius is about 0.4 of its atom's shortest bond.", "The values with spin–orbit coupling rest on a further run, with no atom moved and the spins started along c. All the others leave it out.", "r²SCAN leaves the 4f electron of trivalent Ce at the Fermi level, which can make an insulator a metal. A partly filled 4f shell has several states in r²SCAN, and a calculation can end in one that is up to 0.1 eV per atom above the lowest.", "The moment on Ce is the spin alone, without the orbital moment, which opposes the spin and is usually larger."], "caution": "Some of these results are doubtful; see the notes after them.", "values": {"magnetic_order": "antiferromagnetic", "kind_of_order_is_decided_in_this_method": false, "net_moment_μB_per_formula_unit": 0.0, "site_moments_μB": {"Ce": [0.49, -0.49]}, "with_spin_orbit": {"sizes_of_spin_moments_μB": {"Ce": 0.43}}, "without_it_on_the_same_k_points": {"sizes_of_spin_moments_μB": {"Ce": 0.47}}, "list_of_orders": [{"order": "the ground state's order (spins opposed in none of the Ce–Ce pairs at 4.23 Å, all at 8.05 Å and none at 8.10 Å)", "energy_meV_per_magnetic_atom": -10.6}, {"order": "parallel spins (0.2 to 0.5 μB on Ce)", "energy_meV_per_magnetic_atom": -8.8}, {"order": "parallel spins (0.2 to 0.6 μB on Ce)", "energy_meV_per_magnetic_atom": -8.6}, {"order": "parallel spins (0.4 μB on only half of the Ce)", "energy_meV_per_magnetic_atom": -3.4}, {"order": "parallel spins", "energy_meV_per_magnetic_atom": 0}]}, "structure": {"cell": {"a": 15.596, "b": 4.198, "c": 8.164, "beta": 113.36}, "sites": [["Na", "4i", 0.1268, 0, 0.5593], ["Ce", "2a", 0, 0, 0], ["Cu", "4i", 0.3087, 0, 0.9995], ["Te", "4i", 0.2151, 0, 0.2102], ["Te", "4i", 0.48, 0, 0.2561]], "relaxed_in": "r²SCAN+rVV10", "starting_structure": "a calculated one, made by putting other elements into a structure from the Materials Project or the Crystallography Open Database and relaxing it with the learned potential PET-OMat"}, "ground_state": {"method": "r²SCAN+rVV10", "program": "dft", "energy_above_hull_meV_per_atom": 36}, "notes_on_the_results": {"notes": ["By their coarse meshes of k-points, the list's energies can be several meV off.", "The magnetic order is undecided, since the lowest states are too close to rank with confidence. The values are for one of them. Spins are parallel out to 4.20 Å, and opposed in all of the Ce–Ce pairs at 8.08 Å and in none at 8.16 Å. The spins form alternating (100) layers, 7.2 Å apart. DFT often gives a metal weak moments that the real one lacks, so this one's may not be real.", "This is the lowest state found from eight collinear starts. The list's distances and energies, per Ce, are from rougher runs with fewer k-points, on the structure relaxed from parallel spins. With the two compared states relaxed and with the full k-points, this state lies 1.4 meV per Ce below parallel spins. The list leaves out further states, from −3.3 up."]}}